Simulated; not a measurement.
{"formula": "C13H12ClN3O3S", "space_group": "P-1", "property": "relaxed structure and formation energy", "method": {"name": "r²SCAN+rVV10", "program": "dft", "known_error": "On molecular and organic crystals with hydrogen in our tests, none with a Hubbard U, it put 14 formation energies 0.1 eV per atom below their measured enthalpies, and made volumes 5% too small, on average. Its competing phases and elements may have used any of our builds. Put on one zero, their energies agreed within 0.13 meV per atom in nine of ten, but about one magnetic run in fifty ended in another state."}, "notes": ["The hull is built from a list of measured and predicted phases of these elements, in the same method. Most of those were relaxed by a learned potential and then loosely by DFT, which in a few left the potential's cell as it was.", "The formation energy leaves out zero-point energy, which matters with so much hydrogen, and in our tests those of compounds rich in N–H bonds lay 0.06 to 0.19 eV per atom below their measured enthalpies.", "The cohesive energy is relative to free atoms, and not to free molecules.", "An organic compound can lie far above the hull and still keep, since its bonds change only over high barriers.", "The groups are judged by their atoms' distances, and leave out bonds to metals.", "A label such as C1 counts that element's sites, in the structure's order.", "The formation energy is relative to graphite, H₂ molecules, O₂ molecules, N₂ molecules, orthorhombic S₈ and Cl₂ molecules.", "Our list of phases has no other structure of this formula, so none was compared.", "In a crystal of molecules, the gap in r²SCAN+rVV10 was typically 35 to 45% narrower than by G₀W₀ in our tests."], "structure": {"cell": {"a": 7.79, "b": 9.253, "c": 9.997, "alpha": 90.12, "beta": 108.35, "gamma": 103.96}, "sites": [["C", "2i", 0.0074, 0.2937, 0.4162], ["C", "2i", 0.0316, 0.6549, 0.7197], ["C", "2i", 0.1081, 0.6959, 0.5034], ["C", "2i", 0.1867, 0.6004, 0.7764], ["C", "2i", 0.1894, 0.8967, 0.1136], ["C", "2i", 0.2046, 0.1494, 0.5743], ["C", "2i", 0.2139, 0.9492, 0.9891], ["C", "2i", 0.2245, 0.9972, 0.2278], ["C", "2i", 0.263, 0.6398, 0.5598], ["C", "2i", 0.2729, 0.1014, 0.9836], ["C", "2i", 0.303, 0.5939, 0.6962], ["C", "2i", 0.3053, 0.1947, 0.1037], ["C", "2i", 0.3871, 0.1079, 0.6012], ["H", "2i", 0.0616, 0.3415, 0.2203], ["H", "2i", 0.074, 0.729, 0.3968], ["H", "2i", 0.1868, 0.8735, 0.8979], ["H", "2i", 0.2011, 0.9582, 0.3244], ["H", "2i", 0.2175, 0.5638, 0.8825], ["H", "2i", 0.2441, 0.2484, 0.4003], ["H", "2i", 0.2885, 0.1468, 0.8871], ["H", "2i", 0.3502, 0.6278, 0.497], ["H", "2i", 0.3687, -0.0081, 0.627], ["H", "2i", 0.3849, 0.3767, 0.0032], ["H", "2i", 0.4418, 0.1245, 0.513], ["H", "2i", 0.4888, 0.1789, 0.6934], ["O", "2i", 0.1049, 0.1088, 0.6474], ["O", "2i", 0.4077, 0.4782, 0.3325], ["O", "2i", 0.4534, 0.396, 0.842], ["N", "2i", 0.1645, 0.2385, 0.4652], ["N", "2i", 0.2828, 0.1448, 0.2235], ["N", "2i", 0.3588, 0.3491, 0.0953], ["S", "2i", 0.4984, 0.4715, 0.2292], ["Cl", "2i", 0.1146, 0.7067, 0.1275]], "relaxed_in": "r²SCAN+rVV10", "before_relaxation": {"source": "a measured one from the Crystallography Open Database", "space_group": "P-1", "cell": {"a": 7.879, "b": 9.393, "c": 10.085, "alpha": 90.01, "beta": 108.24, "gamma": 103.77}, "sites": [["C", "2i", 0.0025, 0.2962, 0.416], ["C", "2i", 0.0368, 0.6556, 0.7188], ["C", "2i", 0.1117, 0.6932, 0.5048], ["C", "2i", 0.191, 0.6033, 0.7762], ["C", "2i", 0.1923, 0.9011, 0.111], ["C", "2i", 0.2001, 0.1549, 0.5745], ["C", "2i", 0.2205, 0.9535, 0.9897], ["C", "2i", 0.2221, 0.9988, 0.2226], ["C", "2i", 0.2659, 0.6398, 0.5619], ["C", "2i", 0.2796, 0.1027, 0.9845], ["C", "2i", 0.3066, 0.5971, 0.6973], ["C", "2i", 0.3079, 0.1936, 0.1025], ["C", "2i", 0.3787, 0.1118, 0.6], ["H", "2i", 0.041, 0.341, 0.23], ["H", "2i", 0.085, 0.722, 0.414], ["H", "2i", 0.2, 0.887, 0.91], ["H", "2i", 0.204, 0.967, 0.307], ["H", "2i", 0.219, 0.575, 0.87], ["H", "2i", 0.227, 0.255, 0.414], ["H", "2i", 0.299, 0.143, 0.904], ["H", "2i", 0.337, 0.631, 0.506], ["H", "2i", 0.364, 0.015, 0.625], ["H", "2i", 0.386, 0.37, 0.018], ["H", "2i", 0.428, 0.125, 0.522], ["H", "2i", 0.468, 0.166, 0.682], ["O", "2i", 0.1015, 0.1154, 0.6465], ["O", "2i", 0.4041, 0.4703, 0.328], ["O", "2i", 0.4565, 0.4025, 0.8414], ["N", "2i", 0.1606, 0.2427, 0.4666], ["N", "2i", 0.2811, 0.1454, 0.2197], ["N", "2i", 0.3625, 0.3467, 0.0944], ["S", "2i", 0.4952, 0.4662, 0.2268], ["Cl", "2i", 0.1172, 0.7139, 0.1238]]}}, "values": {"formation_energy_eV_per_atom": -0.212, "energy_above_hull_meV_per_atom": 262, "cohesive_energy_eV_per_atom": 4.93, "band_gap_eV": 3.36, "gap_is_direct": false, "least_direct_gap_eV": 3.38, "density_g_per_cm3": 1.64, "volume_Å3_per_atom": 10.02, "magnetic_order": "none", "covalent_groups_of_non_metals_per_formula_unit": {"C13H12ClN3O3S": 1}, "dimensions_of_bonding": 0, "is_polar": false, "nearest_neighbours_Å": {"H–N": 1.02, "C–H": 1.08, "C–O": 1.22, "C–N": 1.33, "C–C": 1.38, "O–S": 1.43, "C–Cl": 1.73}, "neighbours": {"C1": "1 N at 1.39 Å and 2 C at 1.40 and 1.41 Å", "C2, C3, C4, C7, C9 and C10": "1 H at 1.08 to 1.09 Å and 2 C at 1.38 to 1.41 Å (C–C–C 118 to 120°)", "C5": "2 C at 1.39 Å (120° apart) and 1 Cl at 1.73 Å", "C6": "1 O at 1.22 Å, 1 N at 1.37 Å and 1 C at 1.50 Å", "C8": "1 H at 1.08 Å, 1 N at 1.34 Å and 1 C at 1.39 Å (N–C–C 122°)", "C11": "2 C at 1.39 and 1.40 Å (121° apart) and 1 S at 1.74 Å", "C12": "2 N at 1.33 and 1.40 Å and 1 C at 1.40 Å", "C13": "3 H at 1.09 Å and 1 C at 1.50 Å", "H1, H2, H3, H4, H5, H7, H8, H9, H11 and H12": "1 C at 1.08 to 1.09 Å", "H6": "1 N at 1.02 Å, facing 1 N at 2.15 Å (N–H···N 145°)", "H10": "1 N at 1.02 Å, facing 1 O at 1.85 Å (N–H···O 169°)", "O1": "1 C at 1.22 Å", "O2 and O3": "1 S at 1.43 to 1.45 Å", "N1": "1 H at 1.02 Å and 2 C at 1.37 and 1.39 Å (C–N–C 127°)", "N2": "2 C at 1.33 and 1.34 Å (118° apart)", "N3": "1 H at 1.02 Å, 1 C at 1.40 Å and 1 S at 1.66 Å (C–N–S 125°)", "S": "2 O at 1.43 and 1.45 Å (119° apart), 1 N at 1.66 Å and 1 C at 1.74 Å", "Cl": "1 C at 1.73 Å"}, "lowest_mixture_of_other_formulas": [{"formula": "C", "share_of_atoms": 0.394}, {"formula": "(NH4)2SO4", "space_group": "Pna2_1", "share_of_atoms": 0.341, "formation_energy_eV_per_atom": -0.92, "structure_is_from": "the Materials Project"}, {"formula": "NH4Cl", "space_group": "P-43m", "share_of_atoms": 0.182, "formation_energy_eV_per_atom": -0.706, "structure_is_from": "the Materials Project"}, {"formula": "(NH4)2S", "space_group": "Fm-3m", "share_of_atoms": 0.083, "formation_energy_eV_per_atom": -0.377, "structure_is_from": "OQMD"}], "energy_above_that_mixture_meV_per_atom": 262}, "measured": ["Measured at 150 K: a = 7.879 Å, b = 9.393 Å, c = 10.085 Å, α = 90.01°, β = 108.24° and γ = 103.77° (Crystal Structure Report Archive 164, 1999; COD 1519227). The relaxed volume is 3.6% smaller. In the measured cell, the relaxed fractional coordinates put every atom but H within 0.09 Å of its measured place, and every H within 0.24 Å. A measured place of H is often rough, above all where it was found with X-rays, which hardly see H and put it too near the atom that it is bonded to."], "notes_on_the_results": {"notes": ["DFT reaches this structure both by itself and after a learned potential has taken the relaxation's first steps. No distortion of lower symmetry was looked for, except any that an order of spins or orbitals brings, so the crystal may be unstable against one.", "The strongest bonds, judged by their lengths, form separate C₁₃H₁₂O₃N₃SCl groups, and the shortest contact between those is H–O at 1.85 Å. Between atoms other than H it is O–N at 2.86 Å.", "No moments survive from a start with parallel spins.", "The band gap is indirect, from the zone-boundary point k = (−0.5, 0.5, 0.5) to the zone-boundary point k = (0.5, −0.5, 0). The least direct gap lies at the zone-boundary point k = (0.5, −0.5, 0). Here k is in the reciprocal axes of the conventional cell."]}, "run_times": {"relaxation_and_ground_state": ["The learned potential PET-MAD, first guess at the structure, which DFT may not use (66 atoms): 54 s on 4 vCPUs (AMD EPYC).", "r²SCAN+rVV10 single point, 2 runs (66 atoms, 18 k-points, spin-polarised): 32 to 53 s each on 16 vCPUs (Intel Xeon).", "r²SCAN+rVV10 relaxation, 3 runs (66 atoms): from 63 s (12 k-points, 12 steps) to 1.7 min (75 k-points, 2 steps) on 16 vCPUs (Intel Xeon), summing to 4.1 min.", "r²SCAN+rVV10 single point with band energies, 2 runs (66 atoms, 18 k-points): 21 s (bands at 91 k-points) and 65 s (bands at 96 k-points) on 16 vCPUs.", "Together these used 1.9 vCPU-hours."]}}